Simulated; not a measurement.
{"formula": "FePd8Zn2", "space_group": "Immm", "property": "magnetic ground state among collinear orders", "method": {"name": "r²SCAN", "program": "dft", "known_error": "On metals of V to Ni other than oxides and halides in our tests, it told rightly whether a magnet has a net moment or is an antiferromagnet in 82 of 96, made strong magnets' net moments 14% too large on average, and gave moments to 13 of 22 that have no magnetic order. Its competing phases and elements may have used any of our builds. Put on one zero, their energies agreed within 0.13 meV per atom in nine of ten, but about one magnetic run in fifty ended in another state."}, "notes": ["The moments are spins alone, and a site's is that within a sphere whose radius is about 0.4 of its atom's shortest bond.", "A label such as Pd1 counts that element's sites, in the structure's order.", "Moments that are too large can reverse the polarisation's sign, as they do in iron.", "r²SCAN puts the magnetic metals Cr, Fe and Co too low in energy beside many of their compounds, so one that has been made can seem unstable, most of all where that element is among its competing phases.", "In our tests r²SCAN made most magnetic metals' net moments too large, a few by over half. A weak moment can be several times too large, and even a large one may not be real."], "caution": "Some of these results are doubtful; see the notes after them.", "values": {"magnetic_order": "ferromagnetic", "kind_of_order_is_decided_in_this_method": true, "net_moment_μB_per_formula_unit": 4.56, "magnetisation_T": 0.33, "site_moments_μB": {"Fe": 3.58, "Pd1": 0.15, "Pd2": 0.18, "Pd3": 0.13}, "spin_polarisation_at_fermi_level_percent": -37, "list_of_orders": [{"order": "parallel spins", "energy_meV_per_magnetic_atom": 0}, {"order": "spins opposed in none of the Fe–Fe pairs at 4.06 Å, all at 6.85 Å and half at 7.08 Å", "energy_meV_per_magnetic_atom": 8.4}, {"order": "spins opposed in none of the Fe–Fe pairs at 4.06 Å, none at 6.85 Å and half at 7.08 Å", "energy_meV_per_magnetic_atom": 10.6}, {"order": "spins opposed in none of the Fe–Fe pairs at 4.06 Å, none at 6.85 Å and all at 7.08 Å", "energy_meV_per_magnetic_atom": 21}, {"order": "spins opposed in all of the Fe–Fe pairs at 4.06 Å, none at 6.85 Å and half at 7.08 Å", "energy_meV_per_magnetic_atom": 56}]}, "structure": {"cell": {"a": 4.064, "b": 6.85, "c": 11.705}, "sites": [["Fe", "2a", 0, 0, 0], ["Pd", "4h", 0, 0.1957, 0.5], ["Pd", "4j", 0.5, 0, 0.1449], ["Pd", "8l", 0, 0.2775, 0.1581], ["Zn", "4i", 0, 0, 0.3068]], "relaxed_in": "r²SCAN", "starting_structure": "a calculated one from the Alexandria database"}, "ground_state": {"method": "r²SCAN", "program": "dft", "energy_above_hull_meV_per_atom": 76}, "notes_on_the_results": {"notes": ["By their coarse meshes of k-points, the list's energies can be several meV off.", "The polarisation is averaged over about 0.1 eV, and is negative since it favours the minority spin.", "This is the lowest state found from seven collinear starts. The list's distances and energies, per Fe, are from rougher runs with fewer k-points, on the structure relaxed from parallel spins. With the full k-points, and relaxed only where that promised a gain, the best other state lies 8.2 meV per Fe higher. The list leaves out further states, from +56 up."]}}